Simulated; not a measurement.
{"formula": "Sc12Co6Bi", "space_group": "Im-3", "property": "electric field gradients and quadrupole couplings", "method": {"name": "r²SCAN", "program": "dft", "known_error": "In our tests on 74 crystals, 83 quadrupole couplings of various elements lay typically 10% from the measured ones, and within 25% four times in five, though small ones can be far off."}, "notes": ["The gradients are for atoms at rest. Vzz is the tensor's principal value of largest size. A coupling is the size of eQVzz/h, for the isotope's tabulated quadrupole moment Q (Stone, IAEA, INDC(NDS)-0833, 2021).", "Spin–orbit coupling is left out, which can move the gradients at and beside Bi. In our tests it moved some heavy elements' by next to nothing, and Bi's in Bi₂Se₃ by over half.", "The remaining notes are on the crystal's structure and ground state.", "r²SCAN puts the magnetic metals Cr, Fe and Co too low in energy beside many of their compounds, so one that has been made can seem unstable, most of all where that element is among its competing phases."], "caution": "Some of these results are doubtful; see the notes after them.", "structure": {"cell": {"a": 9.005}, "sites": [["Sc", "24g", 0, 0.2023, 0.3006], ["Co", "12e", 0.1176, 0, 0.5], ["Bi", "2a", 0, 0, 0]], "relaxed_in": "r²SCAN", "starting_structure": "a calculated one from the Alexandria database"}, "values": {"sites": {"Sc": {"Vzz_1e21_V_per_m2": -2.59, "asymmetry": 0.2, "Vzz_axis": "at 80° to its shortest bond (to Co)", "isotope": "45Sc", "quadrupole_coupling_size_MHz": 13.8, "highest_NQR_line_MHz": 2.94}, "Co": {"Vzz_1e21_V_per_m2": 6.54, "asymmetry": 0.41, "isotope": "59Co", "quadrupole_coupling_size_MHz": 66.4, "highest_NQR_line_MHz": 14.0}, "Bi": {"Vzz_1e21_V_per_m2": 0.0}}}, "ground_state": {"method": "r²SCAN", "program": "dft", "energy_above_hull_meV_per_atom": 38, "magnetic_order": "none", "kind_of_order_is_decided_in_this_method": false}, "notes_on_the_results": {"notes": ["At Co, a coarser mesh of k-points may change the gradient by up to a quarter, or by 0.04 × 10²¹ V/m² where it is small.", "The remaining notes are on the crystal's structure and ground state.", "The magnetic order is undecided, since the lowest states are too close to rank with confidence."]}, "run_times": {"this_property": ["r²SCAN single point with electric field gradients (19 atoms, 8×8×8 k-mesh): 17 s on 16 vCPUs (Intel Xeon).", "r²SCAN single point with electric field gradients (19 atoms, 256 k-points): 48 s on 4 vCPUs (Intel Xeon).", "Together these used 7.7 vCPU-minutes."]}}